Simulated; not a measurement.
{"material": "Pd₃Sn", "family": "compounds of solder joints and wire bonds", "design": {"compound": "Pd3Sn", "pad": "Pd", "solder": "Sn"}, "formula": "Pd3Sn", "started_from": "a measured structure of the plain compound (Shelton et al., The Canadian Mineralogist 19, 599, 1981; Crystallography Open Database 9004160)", "space_group_of_that_start": "Pm-3m", "method": "r²SCAN, at 0 K, with the cell and atoms relaxed and without spin–orbit coupling", "check_against_measurements": {"summary": "For plain compounds the change of volume passed its check against diffraction, where differences between two missed by 1.6 percentage points (root mean square, 106 crystals), or 2.1 for those of Fe and Co (19). Differences in the heat missed calorimetry's by 11 kJ for each mole of atoms on 44 crystals, and by 9 on 8 of Fe and Co. Young's modulus was compared with measurements on 15, one of them calculated in another structure, while Fe₃Al, tried later, gave no value. The energy above rivals is unchecked.", "properties": {"change of volume": {"bar": "met", "least_change_taken_as_resolved": "2.2 percentage points"}, "heat of reaction": {"bar": "missed, with an error in a change of 11 kJ for each mole of atoms, against a bar of 8 and 27 for predicting no change", "least_change_taken_as_resolved": "11.1 kJ/mol of atoms"}, "Young's modulus": {"bar": "missed, with an error in a ratio of a factor of 1.33, against a bar of 1.22 and 1.58 for predicting no change", "least_change_taken_as_resolved": "34%"}}}, "warnings": "The compound is in the lowest of the ordered structures that were tried, which isn't always the one that is known, and it may form only when hot or under pressure. Most measured compounds of Cu, Ni, Fe and Co give out more heat than is calculated, so a positive heat needn't mean that one doesn't form. The rivals are the elements and a list of binary compounds, calculated in the same way, with no solid solutions or ternary compounds. Phonons aren't tested.", "volume_change_on_forming_from_the_solid_elements_percent": -11.43, "heat_of_formation_kJ_per_mole_of_atoms": -52.23, "energy_above_its_rivals_kJ_per_mole_of_atoms": -10.38, "rivals_lowest_mixture_by_shares_of_the_atoms": {"Pd": 0.25, "Pd2Sn": 0.75}, "largest_move_of_an_atom_on_relaxing_angstrom": 0.0, "largest_strain_of_the_cells_shape_percent": 0.0, "passes_the_test_of_stability": true, "test_of_stability": "On relaxing, no atom moves by over 0.6 Å and the cell's shape strains by at most 12%. The crystal also lies at most 5 kJ for each mole of atoms above its rivals, or, if the compound without additives already lies above its own rivals, at most 5 kJ more than that.", "volume_cubic_angstrom_per_atom": 16.017, "density_g_per_cm3": 11.352, "structure_before_relaxing": {"cell_angstrom": [[3.967, 0.0, 0.0], [0.0, 3.967, 0.0], [0.0, 0.0, 3.967]], "symbols": ["Pd", "Pd", "Pd", "Sn"], "fractional_positions": [[0.0, 0.5, 0.5], [0.5, 0.0, 0.5], [0.5, 0.5, 0.0], [0.0, 0.0, 0.0]]}, "structure_after_relaxing": {"cell_angstrom": [[4.0014, 0.0, 0.0], [0.0, 4.0014, 0.0], [0.0, 0.0, 4.0014]], "symbols": ["Pd", "Pd", "Pd", "Sn"], "fractional_positions": [[0.0, 0.5, 0.5], [0.5, 0.0, 0.5], [0.5, 0.5, 0.0], [0.0, 0.0, 0.0]]}, "hill_moduli_GPa": {"young": 161.3, "bulk": 166.7, "shear": 60.2}, "elastic_constants_in_the_relaxed_structures_axes_GPa": [[226.1, 137.0, 137.0, 0.0, -0.0, 0.0], [137.0, 226.1, 137.0, 0.0, 0.0, 0.0], [137.0, 137.0, 226.1, 0.0, -0.0, 0.0], [0.0, 0.0, 0.0, 73.7, 0.0, 0.0], [-0.0, 0.0, -0.0, 0.0, 73.7, 0.0], [0.0, 0.0, 0.0, 0.0, 0.0, 73.7]], "elasticity": "Voigt order xx, yy, zz, yz, xz, xy, with engineering shears, from stresses under strains of about 1% with the atoms relaxed. The moduli are Hill's means for random grains.", "run_times": ["r²SCAN relaxation of the cell, 2 runs (4 atoms): 10 to 12 s each on 4 vCPUs (AMD EPYC).", "r²SCAN relaxation in a strained cell, 3 runs (4 atoms): 27 to 45 s each on 4 vCPUs (AMD EPYC).", "r²SCAN bands in the DFT code (4 atoms): 4 s on 16 vCPUs (AMD EPYC)."]}